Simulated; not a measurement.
{"formula": "K2NaGaBr4", "space_group": "P2/m", "property": "orbital make-up of the electronic states", "method": {"name": "r²SCAN+rVV10, with Löwdin's projections of the states", "program": "our DFT code", "known_error": "In our tests on 61 crystals, our DFT code and VASP agreed within 0.05 eV on a centre and 1 point on a share nine times in ten, but another choice of orbitals often changes a share by 10 to 60% of itself, and typically moves a centre by 0.1 eV, or by 0.3 for an early metal's d and 0.7 for a metal's p."}, "notes": ["Our DFT code projects the states on free atoms' orbitals, made orthogonal by Löwdin's method, and our own script averages over energy, so counts and shares are approximate.", "A shell's centre is the mean energy of the middle 80% of its filled states, over all its element's atoms, and its marks are the means around their 10% and 90% points. Its count includes its share of the bonds, so a formally empty shell has one too.", "Energies are from the valence-band top, and states are counted down to −17 eV. A shell may have gaps between its marks, so its centre is a mean and needn't be a level. Weight in a distant band can pull a mark far out, and the centre too.", "The shares of the highest filled and the lowest empty state are means over any states that are degenerate with them. Those within 0.3 eV can differ, since a flatter band nearby can outweigh that state.", "The rest of the states lies in shells that aren't named, such as most elements' outer s, or in no orbital, as between the atoms. Most metals' empty p shells aren't projected on, so their neighbours' counts and shares take in part of that weight.", "These states are calculated without spin–orbit coupling, which would split Br 4p.", "The remaining notes are on the crystal's structure and ground state.", "The gap of a halide in r²SCAN+rVV10 is typically 25 to 35% too narrow, by our tests."], "values": {"filled_shells": {"K 3p": {"electrons_per_atom": 6.0, "centre_eV": -12.77, "lower_mark_eV": -13.0, "upper_mark_eV": -12.6}, "Ga 4s": {"electrons_per_atom": 1.9, "centre_eV": -2.78, "lower_mark_eV": -4.5, "upper_mark_eV": -0.1}, "Ga 4p": {"electrons_per_atom": 0.9, "centre_eV": null, "lower_mark_eV": null, "upper_mark_eV": -2.0}, "Br 4p": {"electrons_per_atom": 5.6, "centre_eV": -1.97, "lower_mark_eV": -2.9, "upper_mark_eV": -1.3}}, "shares_within_0.3_eV_of_the_valence_band_top_percent": {"Br 4p": 58, "Ga 4s": 39, "the rest": 3}, "shares_within_0.3_eV_of_the_conduction_band_bottom_percent": {"Ga 4p": 66, "Br 4p": 6, "the rest": 27}, "shares_of_the_highest_filled_state_percent": {"Br 4p": 60, "Ga 4s": 37, "the rest": 3}, "shares_of_the_lowest_empty_state_percent": {"Ga 4p": 62, "Br 4p": 5, "the rest": 33}}, "structure": {"cell": {"a": 7.705, "b": 4.452, "c": 7.769, "beta": 109.31}, "sites": [["K", "1a", 0, 0, 0], ["K", "1f", 0, 0.5, 0.5], ["Na", "1e", 0.5, 0.5, 0], ["Ga", "1g", 0.5, 0, 0.5], ["Br", "2m", 0.2716, 0, 0.7648], ["Br", "2n", 0.267, 0.5, 0.2468]], "relaxed_in": "r²SCAN+rVV10", "starting_structure": "a calculated one from the Alexandria database"}, "ground_state": {"method": "r²SCAN+rVV10", "program": "our DFT code", "energy_above_hull_meV_per_atom": 79, "magnetic_order": "none"}, "notes_on_the_results": {"notes": ["Part of Ga 4p lies far down, among the s bands, which pull its lower mark down to −14.2 eV, and can pull its centre too, which comes out at −3.96 eV, so neither is given as a value.", "The highest energy at which K 3p holds most of the states is −12.51 eV, and the next band begins 7.95 eV above that."]}, "run_times": {"this_property": ["Our DFT code, r²SCAN+rVV10 single point with density of states (8 atoms, 96 k-points, 832-point k-mesh for the density of states): 28 s on 16 vCPUs (Intel Xeon)."]}}